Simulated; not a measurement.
{"material": "Ir(111) on GaN(11−20) (wurtzite structure)", "family": "metal films on covalent crystals", "design": {"metal": "Ir(111)", "substrate": "GaN(11-20)"}, "interface": "Ir(111) on GaN(11−20) (wurtzite structure)", "metal_structure": "fcc", "model": "A clean film on a clean face, at 0 K. It is strained to a common cell with at least six of its atoms to a layer, and never to a smaller one or a multiple of that, even where the two lattices match, so it usually meets the face at many different sites. The work of adhesion is the work to part them, or twice the metal's surface energy if that is less. The contact angle follows from it by the Young–Dupré equation.", "method": "r²SCAN+rVV10 with PAW at 450 eV, in the DFT code. The learned potential PET-MAD searched for the face's reconstruction and the film's placing, and DFT relaxed the lowest that it found, with the ceramic's lower half held and the film's outer layers rigid. There is no dipole correction. Each material's crystal and surface energy, and an insulator's band edges, were calculated once beforehand, and aren't among this design's timed runs.", "check_against_measurements": {"summary": "This method failed its check. The work of adhesion was compared with published wetting, mostly read at second hand. Nearly all is of liquid drops, whose works were divided by 0.78, the median ratio of the liquids' measured tensions to the calculated surface energies. On 27 pairs, changes were 0.65 J/m² off, where 0.45 was allowed and predicting none gives 0.61, and the values were 0.7 J/m² too high on average, perhaps because the measured faces were oxidised. Changes of metal on one crystal were 0.44 off, against 0.70, and changes of crystal 0.92, against 0.36. The angle was not scored, and the height and the barrier are unchecked. Only six of the listed crystals were compared, and no film of Sb, Bi or a compound.", "properties": {}}, "work_of_adhesion_J_per_m2": 2.31, "work_to_part_J_per_m2": 2.31, "work_to_part_before_sides_relax_J_per_m2": 3.1, "work_to_part_by_PET_MAD_J_per_m2": 1.74, "given_back_as_sides_relax_J_per_m2": {"film": 0.28, "ceramic": 0.51}, "contact_angle_degrees": 102, "metal_surface_energy_J_per_m2": 2.91, "ceramic_surface_energy_mean_of_both_faces_J_per_m2": 2.18, "first_layer_above_highest_ceramic_atom_angstrom": 2.14, "first_layer_to_nearest_ceramic_atom": {"Ir–Ga": {"least_angstrom": 2.4, "mean_angstrom": 2.69, "film_atoms": 13, "film_atoms_near_the_least": 9, "near_means_within_angstrom": 0.35}, "Ir–N": {"least_angstrom": 2.14, "mean_angstrom": 2.65, "film_atoms": 13, "film_atoms_near_the_least": 6, "near_means_within_angstrom": 0.35}}, "in_the_top_angstrom_of_a_cell_of_the_bare_face": "2 N and 2 Ga", "area_angstrom2": 85.4, "film_principal_strains": [0.0564, -0.0235], "angle_as_laid_between_film_shortest_in_plane_bond_and_face_shortest_repeat_degrees": 8.6, "k_mesh": [4, 2, 1], "electron_barrier_with_HSE06_edges_eV": 1.51, "ceramic_HSE06_gap_on_its_mesh_eV": 3.25, "barrier_range_over_the_middle_atoms_eV": 0.13, "barrier_definition": "The bulk's HSE06 conduction edge, lined up on the electrostatic potential at the slab's middle atoms, less the slab's r²SCAN+rVV10 Fermi level. The range is the span of those atoms' line-ups. That span is between single sites of a thin, relaxed slab, and isn't the mean's error. In 173 test designs the innermost atoms alone moved the mean by at most about 0.25 eV.", "bulk_HSE06_and_r2SCAN_edges_seconds_on_16_CPUs": 12, "structure_relaxed_by_PET_MAD": {"cell_angstrom": [[-5.501, 5.173, 0.0], [-5.501, -10.345, 0.0], [0.0, 0.0, 27.704]], "elements": ["Ga", "Ga", "Ga", "Ga", "Ga", "Ga", "N", "N", "N", "N", "N", "N", "Ga", "Ga", "Ga", "N", "N", "N", "Ga", "Ga", "Ga", "N", "N", "N", "Ga", "Ga", "Ga", "Ga", "Ga", "Ga", "N", "N", "N", "N", "N", "N", "Ga", "Ga", "Ga", "Ga", "Ga", "Ga", "N", "N", "N", "N", "N", "N", "Ga", "Ga", "Ga", "Ga", "Ga", "Ga", "N", "N", "N", "N", "N", "N", "Ga", "Ga", "Ga", "N", "N", "N", "Ga", "Ga", "Ga", "N", "N", "N", "Ir", "Ir", "Ir", "Ir", "Ir", "Ir", "Ir", "Ir", "Ir", "Ir", "Ir", "Ir", "Ir", "Ir", "Ir", "Ir", "Ir", "Ir", "Ir", "Ir", "Ir", "Ir", "Ir", "Ir", "Ir", "Ir", "Ir", "Ir", "Ir", "Ir", "Ir", "Ir", "Ir", "Ir", "Ir", "Ir", "Ir", "Ir", "Ir", "Ir", "Ir", "Ir", "Ir", "Ir", "Ir", "Ir", "Ir", "Ir", "Ir", "Ir", "Ir", "Ir"], "positions_angstrom": [[-3.49, -5.296, 5.707], [-8.991, -5.296, 5.707], [-3.49, -0.123, 5.707], [-7.513, -2.71, 5.707], [-7.513, -7.882, 5.707], [-2.012, -2.71, 5.707], [-9.181, -1.934, 5.5], [-3.68, 3.239, 5.5], [-3.68, -1.934, 5.5], [-7.324, -4.52, 5.5], [-1.822, 0.653, 5.5], [-7.324, 0.653, 5.5], [-4.595, -7.758, 7.051], [-4.595, 2.587, 7.051], [-4.595, -2.586, 7.051], [-10.091, -4.531, 7.08], [-4.59, 0.642, 7.08], [-4.59, -4.531, 7.08], [-6.408, 0.001, 7.051], [-6.408, -5.172, 7.051], [-0.906, 0.001, 7.051], [-6.413, -1.944, 7.08], [-6.413, -7.117, 7.08], [-6.413, 3.228, 7.08], [-3.668, -5.181, 8.689], [-9.169, -5.181, 8.689], [-3.668, -0.008, 8.689], [-7.335, -2.595, 8.689], [-7.335, -7.767, 8.689], [-1.834, -2.595, 8.689], [-9.169, -1.957, 8.689], [-3.668, 3.215, 8.689], [-3.668, -1.957, 8.689], [-7.335, -4.544, 8.689], [-1.834, 0.629, 8.689], [-7.335, 0.629, 8.689], [-6.427, -0.013, 10.28], [-6.417, -5.167, 10.272], [-0.906, -0.014, 10.256], [-4.582, -7.758, 10.272], [-4.597, 2.568, 10.248], [-4.584, -2.606, 10.273], [-6.424, -1.959, 10.305], [-6.416, -7.118, 10.282], [-6.419, 3.207, 10.283], [-10.091, -4.534, 10.273], [-4.591, 0.62, 10.28], [-4.574, -4.554, 10.306], [-3.672, -5.182, 11.944], [-9.199, -5.185, 11.875], [-3.62, -0.047, 11.828], [-7.335, -2.562, 11.94], [-7.381, -7.754, 11.851], [-1.802, -2.598, 11.913], [-9.174, -1.943, 11.891], [-3.682, 3.224, 11.817], [-3.611, -1.974, 11.836], [-7.406, -4.486, 11.816], [-1.835, 0.659, 11.82], [-7.332, 0.631, 11.904], [-4.681, -7.751, 13.386], [-4.535, 2.542, 13.386], [-4.463, -2.6, 13.429], [-10.103, -4.526, 13.442], [-4.451, 0.556, 13.441], [-4.712, -4.515, 13.439], [-6.353, 0.008, 13.44], [-6.529, -5.096, 13.364], [-0.944, 0.064, 13.405], [-6.28, -1.903, 13.448], [-6.522, -7.031, 13.409], [-6.317, 3.301, 13.407], [-8.172, -0.68, 15.704], [-11.222, 3.288, 15.596], [-8.632, 2.164, 15.686], [-10.245, -2.26, 15.782], [-7.784, -3.46, 15.67], [-10.596, 0.461, 15.57], [-9.867, -5.013, 15.507], [-12.72, -1.258, 15.421], [-11.985, -6.748, 15.518], [-9.438, -7.776, 15.739], [-12.436, -3.921, 15.654], [-11.622, -9.383, 15.753], [-14.693, -5.278, 15.336], [-9.156, 0.65, 17.844], [-6.61, -0.56, 17.859], [-9.616, 3.468, 17.771], [-11.299, -0.907, 17.82], [-8.723, -2.162, 17.887], [-11.682, 1.797, 17.801], [-10.854, -3.759, 17.847], [-8.292, -4.981, 17.745], [-12.974, -5.358, 17.77], [-10.443, -6.474, 17.79], [-13.372, -2.54, 17.867], [-12.564, -8.063, 17.858], [-9.984, -9.308, 17.854], [-10.123, 1.939, 19.99], [-7.584, 0.746, 19.99], [-5.045, -0.448, 19.99], [-12.239, 0.348, 19.99], [-9.7, -0.846, 19.99], [-7.161, -2.04, 19.99], [-11.816, -2.438, 19.99], [-9.277, -3.631, 19.99], [-13.932, -4.029, 19.99], [-11.393, -5.223, 19.99], [-8.854, -6.416, 19.99], [-13.509, -6.814, 19.99], [-10.97, -8.008, 19.99], [-8.148, -0.713, 22.204], [-11.111, 3.266, 22.204], [-8.572, 2.072, 22.204], [-10.264, -2.305, 22.204], [-7.725, -3.499, 22.204], [-10.688, 0.48, 22.204], [-9.841, -5.09, 22.204], [-12.803, -1.111, 22.204], [-11.957, -6.682, 22.204], [-9.418, -7.876, 22.204], [-12.38, -3.896, 22.204], [-11.534, -9.467, 22.204], [-14.496, -5.488, 22.204]]}, "structure_relaxed_by_DFT": {"cell_angstrom": [[-5.501, 5.173, 0.0], [-5.501, -10.345, 0.0], [0.0, 0.0, 27.704]], "elements": ["Ga", "Ga", "Ga", "Ga", "Ga", "Ga", "N", "N", "N", "N", "N", "N", "Ga", "Ga", "Ga", "N", "N", "N", "Ga", "Ga", "Ga", "N", "N", "N", "Ga", "Ga", "Ga", "Ga", "Ga", "Ga", "N", "N", "N", "N", "N", "N", "Ga", "Ga", "Ga", "Ga", "Ga", "Ga", "N", "N", "N", "N", "N", "N", "Ga", "Ga", "Ga", "Ga", "Ga", "Ga", "N", "N", "N", "N", "N", "N", "Ga", "Ga", "Ga", "N", "N", "N", "Ga", "Ga", "Ga", "N", "N", "N", "Ir", "Ir", "Ir", "Ir", "Ir", "Ir", "Ir", "Ir", "Ir", "Ir", "Ir", "Ir", "Ir", "Ir", "Ir", "Ir", "Ir", "Ir", "Ir", "Ir", "Ir", "Ir", "Ir", "Ir", "Ir", "Ir", "Ir", "Ir", "Ir", "Ir", "Ir", "Ir", "Ir", "Ir", "Ir", "Ir", "Ir", "Ir", "Ir", "Ir", "Ir", "Ir", "Ir", "Ir", "Ir", "Ir", "Ir", "Ir", "Ir", "Ir", "Ir", "Ir"], "positions_angstrom": [[-3.49, -5.296, 5.707], [-8.991, -5.296, 5.707], [-3.49, -0.123, 5.707], [-7.513, -2.71, 5.707], [-7.513, -7.882, 5.707], [-2.012, -2.71, 5.707], [-9.181, -1.934, 5.5], [-3.68, 3.239, 5.5], [-3.68, -1.934, 5.5], [-7.324, -4.52, 5.5], [-1.822, 0.653, 5.5], [-7.324, 0.653, 5.5], [-4.595, -7.758, 7.051], [-4.595, 2.587, 7.051], [-4.595, -2.586, 7.051], [-10.091, -4.531, 7.08], [-4.59, 0.642, 7.08], [-4.59, -4.531, 7.08], [-6.408, 0.001, 7.051], [-6.408, -5.172, 7.051], [-0.906, 0.001, 7.051], [-6.413, -1.944, 7.08], [-6.413, -7.117, 7.08], [-6.413, 3.228, 7.08], [-3.668, -5.181, 8.689], [-9.169, -5.181, 8.689], [-3.668, -0.008, 8.689], [-7.335, -2.595, 8.689], [-7.335, -7.767, 8.689], [-1.834, -2.595, 8.689], [-9.169, -1.957, 8.689], [-3.668, 3.215, 8.689], [-3.668, -1.957, 8.689], [-7.335, -4.544, 8.689], [-1.834, 0.629, 8.689], [-7.335, 0.629, 8.689], [-6.43, -0.017, 10.275], [-6.419, -5.175, 10.268], [-0.912, -0.014, 10.257], [-4.581, -7.763, 10.267], [-4.598, 2.566, 10.244], [-4.585, -2.609, 10.267], [-6.422, -1.962, 10.294], [-6.414, -7.12, 10.276], [-6.416, 3.21, 10.27], [-10.098, -4.536, 10.263], [-4.599, 0.62, 10.269], [-4.58, -4.554, 10.294], [-3.677, -5.191, 11.923], [-9.207, -5.2, 11.864], [-3.636, -0.05, 11.822], [-7.333, -2.578, 11.919], [-7.385, -7.756, 11.848], [-1.803, -2.602, 11.892], [-9.164, -1.947, 11.874], [-3.682, 3.216, 11.808], [-3.606, -1.974, 11.813], [-7.415, -4.499, 11.802], [-1.852, 0.66, 11.81], [-7.34, 0.628, 11.886], [-4.68, -7.764, 13.363], [-4.557, 2.523, 13.365], [-4.434, -2.616, 13.412], [-10.128, -4.53, 13.393], [-4.484, 0.545, 13.424], [-4.726, -4.514, 13.383], [-6.387, -0.026, 13.427], [-6.536, -5.094, 13.358], [-0.963, 0.058, 13.396], [-6.246, -1.927, 13.398], [-6.515, -7.017, 13.384], [-6.321, 3.31, 13.36], [-8.165, -0.675, 15.632], [-11.218, 3.307, 15.546], [-8.618, 2.187, 15.614], [-10.235, -2.236, 15.733], [-7.778, -3.438, 15.589], [-10.598, 0.486, 15.524], [-9.87, -4.997, 15.468], [-12.739, -1.214, 15.441], [-11.986, -6.727, 15.488], [-9.448, -7.755, 15.694], [-12.427, -3.87, 15.596], [-11.62, -9.364, 15.691], [-14.654, -5.281, 15.319], [-9.147, 0.668, 17.77], [-6.596, -0.553, 17.78], [-9.596, 3.478, 17.692], [-11.287, -0.885, 17.754], [-8.69, -2.165, 17.809], [-11.67, 1.808, 17.723], [-10.85, -3.757, 17.772], [-8.278, -4.97, 17.669], [-12.965, -5.34, 17.698], [-10.446, -6.449, 17.727], [-13.36, -2.533, 17.792], [-12.556, -8.06, 17.791], [-9.98, -9.302, 17.777], [-10.1, 1.94, 19.917], [-7.561, 0.746, 19.917], [-5.021, -0.448, 19.917], [-12.216, 0.348, 19.917], [-9.676, -0.846, 19.917], [-7.137, -2.039, 19.917], [-11.792, -2.437, 19.917], [-9.253, -3.631, 19.917], [-13.908, -4.029, 19.917], [-11.369, -5.222, 19.917], [-8.83, -6.416, 19.917], [-13.485, -6.814, 19.917], [-10.946, -8.008, 19.917], [-8.125, -0.713, 22.131], [-11.087, 3.266, 22.131], [-8.548, 2.072, 22.131], [-10.241, -2.305, 22.131], [-7.702, -3.498, 22.131], [-10.664, 0.481, 22.131], [-9.818, -5.09, 22.131], [-12.78, -1.111, 22.131], [-11.933, -6.682, 22.131], [-9.394, -7.875, 22.131], [-12.357, -3.896, 22.131], [-11.51, -9.467, 22.131], [-14.473, -5.488, 22.131]]}, "run_times": ["search of a film's placings with PET-MAD (124 atoms): 79 s on 16 vCPUs (Intel Xeon).", "r²SCAN+rVV10 relaxation of a slab, 5 runs (52 to 124 atoms): 34 to 541 s each on 16 vCPUs (Intel Xeon).", "r²SCAN+rVV10 levels of a slab (124 atoms): 77 s on 16 vCPUs (AMD EPYC)."]}